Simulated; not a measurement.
{"formula": "Rb2CdSiS4", "space_group": "Fddd", "property": "relaxed structure and formation energy", "method": {"name": "r²SCAN+rVV10", "program": "dft"}, "notes": ["A learned potential took the relaxation's first steps, and DFT finished it. No distortion of lower symmetry was looked for, except any that an order of spins or orbitals brings, so the crystal may be unstable against one.", "The hull is built from a list of measured and predicted phases of these elements, in the same method. Most of those were relaxed by a learned potential and then loosely by DFT, which in a few left the potential's cell as it was.", "The formation energy is relative to bcc Rb, hcp Cd, diamond Si and orthorhombic S₈.", "Our list of phases has no other structure of this formula, so none was compared.", "The gap in r²SCAN+rVV10 is typically 20 to 30% too narrow, by our tests."], "values": {"formation_energy_eV_per_atom": -1.105, "energy_above_hull_meV_per_atom": 81, "cohesive_energy_eV_per_atom": 3.62, "band_gap_eV": 2.95, "gap_is_direct": false, "least_direct_gap_eV": 3.15, "density_g_per_cm3": 3.12, "volume_Å3_per_atom": 29.23, "magnetic_order": "none", "dimensions_of_bonding": 3, "is_polar": false, "nearest_neighbours_Å": {"Si–S": 2.15, "Cd–S": 2.51, "Rb–S": 3.44}, "neighbours": {"Rb": "8 S at 3.44 to 3.90 Å [2 more S at 4.55 Å]", "Cd": "4 S at 2.51 Å [CdS₄, with angles of 88, 120 and 122°]", "Si": "4 S at 2.15 Å [SiS₄ tetrahedron]", "S": "1 Si at 2.15 Å, 1 Cd at 2.51 Å (Si–S–Cd 81°) and 4 Rb at 3.44 to 3.90 Å"}, "shortest_distances_of_other_pairs_Å": {"Cd–Si": 3.04, "Rb–Cd": 3.97, "Rb–Si": 3.97}, "lowest_mixture_of_other_formulas": [{"formula": "Rb2SiS3", "space_group": "C2/m", "share_of_atoms": 0.75, "formation_energy_eV_per_atom": -1.32, "structure_is_from": "the Materials Project"}, {"formula": "CdS", "space_group": "P6_3mc", "share_of_atoms": 0.25, "formation_energy_eV_per_atom": -0.786, "structure_is_from": "the Materials Project"}], "energy_above_that_mixture_meV_per_atom": 81}, "structure": {"origin_choice": 2, "cell": {"a": 6.073, "b": 13.041, "c": 23.618}, "sites": [["Rb", "16g", 0.125, 0.125, 0.3038], ["Cd", "8a", 0.125, 0.125, 0.125], ["Si", "8b", 0.125, 0.125, 0.625], ["S", "32h", 0.0787, 0.2786, 0.8233]], "relaxed_in": "r²SCAN+rVV10", "before_relaxation": {"source": "a calculated one from the Alexandria database", "space_group": "Fddd", "origin_choice": 2, "cell": {"a": 6.167, "b": 13.633, "c": 24.159}, "sites": [["Rb", "16g", 0.125, 0.125, 0.3061], ["Cd", "8a", 0.125, 0.125, 0.125], ["Si", "8b", 0.125, 0.125, 0.625], ["S", "32h", 0.0775, 0.2815, 0.8247]]}}, "notes_on_the_results": {"notes": ["Through its 4 S, Cd shares edges with 2 Si. Through its 4 S, Si shares edges with 2 Cd. That count leaves out Rb.", "No moments survive from a start with parallel spins.", "The band gap is indirect, from a point near k = (0.55, 0, 0) to Γ. The least direct gap lies at Γ. Here k is in the reciprocal axes of the conventional cell."], "on_the_method": {"known_error": "On compounds with a large volume per atom in our tests, it missed measured formation enthalpies by 0.06 eV per atom and volumes by 1.7% on average. Its competing phases and elements may have used any of our builds. Put on one zero, their energies agreed within 0.13 meV per atom in nine of ten, but about one magnetic run in fifty ended in another state."}}, "run_times": {"relaxation_and_ground_state": ["The learned potential PET-MAD, first guess at the structure, which DFT may not use (16 atoms): 15 s on 4 vCPUs (AMD EPYC).", "r²SCAN+rVV10 single point (16 atoms, 20 k-points, spin-polarised): 31 s on 4 vCPUs (Intel Xeon).", "r²SCAN+rVV10 single point (16 atoms, 96 k-points): 12 s on 16 vCPUs (Intel Xeon).", "r²SCAN+rVV10 relaxation (16 atoms, 20 k-points, 6 steps): 16 s on 16 vCPUs (Intel Xeon).", "r²SCAN+rVV10 single point with band energies (16 atoms, 20 k-points, bands at 46 k-points): 7 s on 16 vCPUs (Intel Xeon).", "r²SCAN+rVV10 single point with band energies (16 atoms, 20 k-points, bands at 11 k-points): 13 s on 4 vCPUs (Intel Xeon).", "Together these used 13 vCPU-minutes."]}}